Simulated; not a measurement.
{"formula": "Zr2PtZn16", "space_group": "R3m", "property": "optical response and colour of a metal", "method": {"name": "r²SCAN", "program": "dft", "known_error": "In our tests on 21 metals, its reflectance near 633 nm missed the measured one by 4 percentage points in the median, but by 19 to 28 in copper, TiN and AuAl₂, and in an earlier test by 38 in VN."}, "notes": ["The spectrum is that of independent particles, without local fields or spin–orbit coupling. The free electrons' damping isn't calculated, but taken as 0.1 eV. The transitions between bands are smeared by 0.1 eV, and their lifetimes, which would smooth peaks and dips, are left out.", "A reflectance is a flat surface's at normal incidence, and the colour is that of its mirror reflection in daylight. They and ε are means over polarisations. The film is free-standing and has that mean ε, and the sunlight is AM1.5G. The sphere is far smaller than the wavelength, and a value for a range is a mean over photon energy. The dip is the lowest clear local minimum from 390 to 750 nm, and its place is only rough.", "The lowest plasmon is taken as the first energy at which ε₁ rises through zero with an ε₂ under 2, or under 5 if that zero is sharp. The strongest peak of energy loss can lie far higher. Over 8 eV ε₁ often grazes zero, so the plasmon can be many eV wide, and another zero could have counted. Its energy hasn't been tested against measurement."], "values": {"unscreened_plasma_energy_of_free_electrons_eV": 3.65, "least_unscreened_plasma_energy_over_polarisations_eV": 3.52, "polarisation_of_plasmon_and_onset": "none, as they are those of the mean ε", "lowest_plasmon_eV": 13.66, "interband_onset_eV": null, "reflectance_percent": {"450 nm": 49, "550 nm": 49, "633 nm": 53, "650 nm": 54}, "permittivity_at_633_nm": {"ε1": 0.87, "ε2": 21}, "dip_in_reflectance": {"wavelength_nm": 510, "reflectance_percent": 48}, "interband_ε2": {"0.5 eV": 81, "0.75 eV": 57, "1 eV": 37, "1.25 eV": 27, "1.5 eV": 24, "2 eV": 20, "3 eV": 23, "5 eV": 8.0}, "colour_CIELAB": {"L*": 76, "a*": 3, "b*": 1, "C*": 3}, "sunlight_absorbed_by_an_opaque_piece_percent": 42, "daylight_through_a_10_nm_film_percent": 24, "width_of_hyperbolic_range_eV": 0.0, "absorption_of_a_small_sphere_in_water_um2_per_um3": {"400 to 700 nm": 11, "700 to 1350 nm": 5.2}, "mean_interband_ε2_from_800_to_2500_nm": 42}, "structure": {"cell": {"a": 8.703, "c": 12.784}, "sites": [["Zr", "3a", 0, 0, 0.0022], ["Zr", "3a", 0, 0, 0.3333], ["Pt", "3a", 0, 0, 0.5646], ["Zn", "3a", 0, 0, 0.7701], ["Zn", "9b", 0.1627, 0.8373, 0.15], ["Zn", "9b", 0.1669, 0.8331, 0.4998], ["Zn", "9b", 0.1738, 0.8262, 0.8494], ["Zn", "18c", 0.0363, 0.3691, 0.3321]], "relaxed_in": "r²SCAN", "starting_structure": "a calculated one from the Alexandria database"}, "ground_state": {"method": "r²SCAN", "program": "dft", "energy_above_hull_meV_per_atom": 10, "magnetic_order": "none"}, "notes_on_the_results": {"notes": ["The free electrons' plasma energy is 3.65 eV (3.7 across c and 3.5 along c). The mean ε₁ first rises through zero at 1.49 eV, but with an ε₂ of 24 that is too damped to count as a plasmon. The lowest zero that is sharp, or has little loss, is the plasmon at 13.66 eV.", "Up to 8 eV, the mean ε₂ of the transitions between bands has a local peak of 24 at 3.2 eV. It is already over 1 at 0.3 eV, the lowest energy that is looked at, so no onset is given. A clear window, in which it stays under 1 just above the plasmon, is looked for only where the plasmon lies under 5 eV.", "The absorption of a small sphere of it in water has no strong, clear peak between 0.5 and 5 eV, but rises to 51 μm² per μm³ by 5 eV. The sphere's plasmon needs ε₁ near −3.5 and a small ε₂.", "From 1.77 eV to 1.88 eV, ε₁ is negative for one polarisation and positive for another, and that is the widest of several such stretches. But to count as hyperbolic it has to be larger in size than ε₂ in both, and no such range is 0.05 eV wide. Within that stretch it comes nearest at 1.84 eV, where ε is 1.1 + 22i across c and −0.14 + 22i along c."]}, "run_times": {"this_property": ["r²SCAN single point with independent-particle optics (19 atoms, 200 k-points, 219 bands, k·p interpolation between the k-points): 3.9 min on 4 vCPUs (Intel Xeon)."]}}